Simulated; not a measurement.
{"formula": "RuAs2", "space_group": "Pnnm", "property": "lattice thermal conductivity", "of": {"temperature_K": 300}, "method": {"name": "the phonons' Boltzmann equation with three-phonon, four-phonon and isotope scattering, and wave-like tunnelling between branches, on forces from r²SCAN", "program": "The DFT code, phono3py 4.13 and FourPhonon 1.3, with our own scripts for the force constants", "known_error": "In our test of r²SCAN near 300 K on 44 crystals that are bonded in three dimensions, it lay typically 13% above single crystals' measured values and 50% above polycrystals', and one in ten was off by a factor of 2."}, "notes": ["The conductivity is a mean over directions, for the perfect lattice as it is at 0 K, whether or not that survives to this temperature.", "The force constants were fitted to the forces in 156 randomly displaced supercells, with Born charges found by perturbation theory with r²SCAN.", "The strongest bonds set the cubic forces' share, which says little of a loosely held atom.", "The carriers' medians are weighted by the heat that each mode carries, and that of the free path needn't be the product of the other two. These medians follow whichever modes still carry the heat, so more scattering can raise them.", "Branches are counted from the lowest at each wavevector.", "The phonons' mesh has 2,079 wavevectors, and a listed mode's share of the heat is that of all its equivalent wavevectors together. The modes nearest Γ also stand for the longer waves that the mesh misses, so their shares, and those of the lowest frequencies, depend on the mesh.", "The grains' walls are taken to scatter every phonon. The values by axis within one grain have the bulk crystal's tunnelling.", "Wavevectors q are in the reciprocal axes of the conventional cell."], "structure": {"cell": {"a": 5.435, "b": 6.202, "c": 3.001}, "sites": [["Ru", "2a", 0, 0, 0], ["As", "4g", 0.1708, 0.3668, 0]], "relaxed_in": "r²SCAN", "starting_structure": "a measured one from the Crystallography Open Database"}, "values": {"conductivity_W_per_m_K": 35, "conductivity_by_axis_W_per_m_K": {"a": 34, "b": 34, "c": 37}, "isotopically_pure_conductivity_W_per_m_K": 38, "conductivity_in_100_nm_grains_W_per_m_K": 20, "conductivity_by_axis_within_one_100_nm_grain_W_per_m_K": {"a": 19, "b": 20, "c": 22}, "frequency_below_which_heat_is_carried_in_100_nm_grains_cm-1": {"50%": 148, "90%": 219}, "percent_of_heat_by_the_lowest_three_branches_in_100_nm_grains": 47, "lattice_thermal_diffusivity_mm2_per_s": 15, "isochoric_heat_capacity_MJ_per_m3_K": 2.25, "heat_carriers": {"median_free_path_nm": 47, "median_speed_km_per_s": 2.6, "median_lifetime_ps": 20, "percent_of_heat_capacity_that_carries_half_the_heat": 5.9}, "frequency_below_which_heat_is_carried_cm-1": {"50%": 117, "90%": 210}, "percent_of_heat_by_frequency_cm-1": {"0 to 25": 4, "25 to 50": 14, "50 to 75": 10, "75 to 100": 13, "100 to 125": 14, "125 to 150": 10, "150 to 175": 11, "175 to 200": 11, "200 to 225": 9, "225 to 250": 3, "over 250": 2}, "percent_of_heat_by_branch": {"1": 22, "2": 17, "3": 22, "4": 8, "5": 4, "6": 3, "7 to 18": 24}, "modes_that_carry_the_most_heat": [{"branch": 3, "at": "q = (1/11, 0, 0)", "equivalent_wavevectors": 2, "frequency_cm-1": 35, "speed_km_per_s": 6.2, "lifetime_ps": 170, "percent_of_heat": 1.4}, {"branch": 3, "at": "q = (0, 1/9, 1/21)", "equivalent_wavevectors": 4, "frequency_cm-1": 46, "speed_km_per_s": 6.0, "lifetime_ps": 81, "percent_of_heat": 1.1}, {"branch": 1, "at": "q = (1/11, 1/9, 1/21)", "equivalent_wavevectors": 8, "frequency_cm-1": 33, "speed_km_per_s": 3.4, "lifetime_ps": 140, "percent_of_heat": 1.0}, {"branch": 3, "at": "q = (0, 0, 1/21)", "equivalent_wavevectors": 2, "frequency_cm-1": 31, "speed_km_per_s": 5.8, "lifetime_ps": 150, "percent_of_heat": 1.0}, {"branch": 1, "at": "q = (0, 0, 1/21)", "equivalent_wavevectors": 2, "frequency_cm-1": 16, "speed_km_per_s": 3.0, "lifetime_ps": 530, "percent_of_heat": 0.9}, {"branch": 3, "at": "q = (1/11, 1/9, 1/21)", "equivalent_wavevectors": 8, "frequency_cm-1": 61, "speed_km_per_s": 6.1, "lifetime_ps": 36, "percent_of_heat": 0.9}, {"branch": 2, "at": "q = (1/11, 1/9, 0)", "equivalent_wavevectors": 4, "frequency_cm-1": 32, "speed_km_per_s": 3.8, "lifetime_ps": 160, "percent_of_heat": 0.9}, {"branch": 3, "at": "q = (0, 1/9, 0)", "equivalent_wavevectors": 2, "frequency_cm-1": 41, "speed_km_per_s": 6.7, "lifetime_ps": 80, "percent_of_heat": 0.8}], "heat_capacity_weighted_anharmonic_linewidth_percent_of_frequency": 0.26, "cubic_forces_at_classical_thermal_displacements_percent_of_harmonic": 12, "four_phonon_percent_of_heat_carrying_phonons_scattering": 6, "tunnelling_percent_of_conductivity": 0}, "measured": ["The measured thermal conductivity of the lattice is 16 W/(m K), at room temperature, on a dense polycrystal (Fischer et al., Physical Chemistry Chemical Physics, 2018).", "Defects scatter too, so a real sample's value tends to lie below a perfect crystal's."], "ground_state": {"method": "r²SCAN", "program": "dft", "energy_above_hull_meV_per_atom": 0, "magnetic_order": "none"}, "notes_on_the_results": {"notes": ["The conductivity would be 8% higher without four-phonon scattering, and 3% lower in the relaxation-time approximation.", "Our own correction for the longest sound waves, which phono3py's mesh samples poorly, gives 6% of the conductivity.", "By the fitted force constants, the lowest optical mode at Γ is 134 cm⁻¹, moving the atoms mostly along c, with 94% of its kinetic energy on As; and the lowest mode of the waves that double the cell, at q = (0, 1/2, 0), is 82 cm⁻¹, moving the atoms mostly along c, with 68% of its kinetic energy on As and 32% on Ru.", "A separate calculation of its harmonic spectrum, by frozen waves, found no imaginary mode at its own wavevectors.", "The remaining notes are on the crystal's structure and ground state.", "At its size, the gap in r²SCAN is typically 20 to 40% too narrow, by our tests, and can be under half the real one."]}, "run_times": {"this_property": ["Drawing of randomly displaced supercells: 1 s on 4 vCPUs (Intel Xeon).", "r²SCAN single point, 158 runs: from 13 s (18 atoms, 18 k-points) to 43 s (30 atoms, 18 k-points) on 4 vCPUs (AMD EPYC), summing to 61 min.", "r²SCAN single point, 2 runs (30 atoms, 3×3×3 k-mesh): 18 to 56 s each on 16 vCPUs.", "r²SCAN DFPT permittivity and Born charges with their ground state (6 atoms, 224 k-points, further k-points of its own for the field's response): 25 s on 16 vCPUs (Intel Xeon).", "phono3py and FourPhonon, phonon Boltzmann transport with three-phonon scattering and randomly sampled four-phonon processes, after a fit of force constants to given forces (6 atoms, 2,079 three-phonon q-points): 4.3 min on 16 vCPUs (Intel Xeon).", "Together these used 5.7 vCPU-hours."]}}